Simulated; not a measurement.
{"formula": "MgMnIr2", "space_group": "P4/mmm", "property": "electric field gradients and quadrupole couplings", "method": {"name": "r²SCAN", "program": "dft", "known_error": "These runs use the DFT code's usual PAW data, as the ground state did."}, "notes": ["The gradients are for atoms at rest. Vzz is the tensor's principal value of largest size. A coupling is the size of eQVzz/h, for the isotope's tabulated quadrupole moment Q (Stone, IAEA, INDC(NDS)-0833, 2021).", "Spin–orbit coupling is left out, which can move the gradients at and beside Ir. In our tests it moved some heavy elements' by next to nothing, and Bi's in Bi₂Se₃ by over half.", "The gradients are those of the magnetic state, whose order, uneven filling of the orbitals or slight distortion can give a site a gradient or an asymmetry that the structure's symmetry forbids. Where it makes a site's atoms differ, the largest is given. An NQR line leaves out the hyperfine field of that order, which would split it.", "The remaining notes are on the crystal's structure and ground state.", "r²SCAN can give a metal moments that are too large, or that the real one lacks, and can choose the wrong order."], "caution": "Some of these results are doubtful; see the notes after them.", "values": {"sites": {"Mg": {"Vzz_1e21_V_per_m2": -0.04, "asymmetry": 0.92, "isotope": "25Mg", "quadrupole_coupling_size_MHz": 0.195, "highest_NQR_line_MHz": 0.052}, "Mn": {"Vzz_1e21_V_per_m2": -1.06, "asymmetry": 0.24, "isotope": "55Mn", "quadrupole_coupling_size_MHz": 8.47, "highest_NQR_line_MHz": 2.51}, "Ir": {"Vzz_1e21_V_per_m2": 3.93, "asymmetry": 0.55, "Vzz_axis": "at 23° to its shortest bond (to Mn)", "isotope": "191Ir", "quadrupole_coupling_size_MHz": 77.4, "highest_NQR_line_MHz": 40.6}}}, "structure": {"cell": {"a": 3.042, "c": 6.142}, "sites": [["Mg", "1a", 0, 0, 0], ["Mn", "1b", 0, 0, 0.5], ["Ir", "2h", 0.5, 0.5, 0.2619]], "relaxed_in": "r²SCAN", "starting_structure": "a calculated one from the Alexandria database"}, "ground_state": {"method": "r²SCAN", "program": "dft", "energy_above_hull_meV_per_atom": 46, "magnetic_order": "antiferromagnetic"}, "notes_on_the_results": {"notes": ["At Ir, a coarser mesh of k-points changes the gradient by 7%.", "By Löwdin's projections in the DFT code, Ir's d orbitals hold 8.31 electrons, and dxy + dx²−y² − (dxz + dyz)/2 − dz² is +0.03, with z along the axis of Vzz. These counts move charge from anions to cations, so they compare only between sites with like neighbours, and to about 0.03 electron. A positive imbalance makes Vzz more positive, but uneven p orbitals, which aren't counted, often outweigh it.", "The gradient at Ir is less sure than the known error says.", "At Mg and Mn, a coarser mesh of k-points may change the gradient by up to a quarter, or by 0.04 × 10²¹ V/m² where it is small.", "Where the asymmetry is near 1, Vzz's sign and axis say little.", "The remaining notes are on the crystal's structure and ground state.", "In its magnetic order, a distortion shifts atoms by up to 0.01 Å, which is averaged out in the structure that is given."]}, "run_times": {"this_property": ["r²SCAN single point with electric field gradients (16 atoms, 864 k-points, spin-polarised): 1.7 min on 16 vCPUs (Intel Xeon).", "r²SCAN single point with electric field gradients on a coarser k-mesh as a check (16 atoms, 384 k-points, spin-polarised): 70 s on 16 vCPUs (Intel Xeon).", "r²SCAN single point (16 atoms, 384 k-points, spin-polarised): 43 s on 16 vCPUs (Intel Xeon).", "Together these used 57 vCPU-minutes."]}}